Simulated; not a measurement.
{"formula": "KBa2PuO6", "space_group": "P2_1/c", "property": "magnetic ground state among collinear orders", "method": {"name": "r²SCAN+U (U = 1 eV on Pu)", "program": "dft", "known_error": "Our tests don't give its error for the magnetic order of a compound of Np or Pu, and it can choose the wrong order, or give one to a crystal that really has none."}, "notes": ["The moments are spins alone, and a site's is that within a sphere whose radius is about 0.4 of its atom's shortest bond.", "A label such as O1 counts that element's sites, in the structure's order.", "The values with spin–orbit coupling rest on a further run, with no atom moved and the spins started along c. All the others leave it out. A small change in an actinide's spin doesn't show that the coupling matters little.", "The moments on plutonium are the spins alone, without the orbital moment, which opposes the spin and is usually as large or larger. The real moments on plutonium, and their order, may be quite different, or they may vanish.", "With spin–orbit coupling a gap in r²SCAN+U is usually too narrow, so it needn't be nearer the real one than the gap without."], "caution": "Some of these results are doubtful; see the notes after them.", "values": {"magnetic_order": "ferromagnetic", "kind_of_order_is_decided_in_this_method": false, "net_moment_μB_per_formula_unit": 1.0, "magnetisation_T": 0.066, "site_moments_μB": {"Pu": 1.25, "O1": -0.08, "O2": -0.08, "O3": -0.08}, "with_spin_orbit": {"sizes_of_spin_moments_μB": {"Pu": 1.14}, "net_spin_moment_μB_per_formula_unit": 0.97}, "without_it_on_the_same_k_points": {"sizes_of_spin_moments_μB": {"Pu": 1.25}, "net_spin_moment_μB_per_formula_unit": 1.0}}, "structure": {"cell": {"a": 6.221, "b": 6.434, "c": 10.778, "beta": 125}, "sites": [["K", "2a", 0, 0, 0], ["Ba", "4e", 0.2336, 0.046, 0.7458], ["Pu", "2d", 0.5, 0, 0.5], ["O", "4e", 0.1996, 0.1719, 0.4598], ["O", "4e", 0.2656, 0.7476, 0.4318], ["O", "4e", 0.3888, 0.0514, 0.2876]], "relaxed_in": "r²SCAN+U (U = 1 eV on Pu)", "starting_structure": "a calculated one from the Alexandria database"}, "ground_state": {"method": "r²SCAN+U", "program": "dft", "energy_above_hull_meV_per_atom": 0}, "notes_on_the_results": {"notes": ["The lowest orders that were compared lie within 1 meV per magnetic atom of each other, so in this method the crystal would order only below about 10 K, if at all, unless other pairs of spins couple more strongly.", "The magnetic order is undecided, since the lowest states are too close to rank with confidence. One of them has opposed spins and no net moment, and the values are for another.", "This is the lowest state found from nine collinear starts. With the full k-points, and relaxed only where that promised a gain, the best other state, in which the share of Pu–Pu pairs that are opposed is none at 6.22 Å, half at 6.28 Å and all at 6.43 Å, lies within 0.1 meV per Pu of it. The gap depends on the order: in r²SCAN+U and on the same k-points, another state, with opposed spins and no net moment, has a gap that is 0.06 eV wider.", "The electrons with a U may settle in several states, and this is the lowest that a search found in this cell."]}}